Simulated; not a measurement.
{"material": "amorphous Al₆₃Si₃₇ oxynitride with 22% N", "family": "amorphous high-κ oxides", "design": {"base": "Al", "second": "Si", "second_percent": 37, "third": null, "third_percent": 0, "fourth": null, "fourth_percent": 0, "nitrogen": 22}, "nominal_atomic_percent": {"Al": 25.02, "N": 13.26, "O": 47.02, "Si": 14.69}, "method": "One cell of this glass, which learned potentials quenched from the melt and DFT then relaxed. One cell's values scatter about the glass's. Springs kept the hot anions from pairing. So fast a quench leaves more disorder than a real glass has, and the composition may really crystallise or unmix. VASP then calculated the cells in r²SCAN+rVV10 at one k-point, without spin. A cell counts as relaxed if no force is over 0.15 eV/Å. A learned potential proposes how the ions follow a strain or a field, and directions in which it slides are pinned. That can leave one cell's modulus a fifth too high. The moduli are Voigt's averages, an upper bound. Neighbours are counted within 1.32 times the cation's usual distance to its three nearest anions, and their means are over the cations. The mean bond length averages each kind of bond's median. The formation energy is from the elements' crystals and molecules, whose runs had their own cutoff and k-meshes, with no correction. The electrons' responses are plain r²SCAN's. The spectrum is of independent electrons on a finer mesh, with the empty bands raised by HSE06's shift. Tauc's line is fitted where α is 30,000 to 200,000 per cm, and no gap is given where it ends well below the cells' lowest transitions. The index is at 633 nm, from ε∞ in a finite field, with that spectrum's dispersion.", "check_against_measurements": {"summary": "Against measurements on dense films and bulk glasses of oxides and oxynitrides, this method's mean error, and its root-mean-square error in a change, were: density 1% low and 5% (45 cases); Young's modulus 18% low and 21% (29 cases); index 1% high and 3% (34 cases); dielectric constant κ 3% low and 37% (76 cases); Tauc gap 13% low and 23% (31 cases, and 1 with no value). Over amorphous materials of all sorts, they were 1% high and 2% for 50 bond lengths, and 1% high and 13% for 53 coordination numbers. No formation energy or thermal conductivity was compared.", "properties": {"density": {"bar": "met", "least_change_taken_as_resolved": "12%"}, "Young's modulus": {"bar": "missed, with an error in a change of 21% (23% among films), against a bar of 11% and 64% for predicting no change", "least_change_taken_as_resolved": "26%"}, "refractive index": {"bar": "missed, with an error in a change of 4.1% among films, against a bar of 3.5% and 19% for predicting no change", "least_change_taken_as_resolved": "7%"}, "dielectric constant κ": {"bar": "missed, with an error in a change of 37% (45% among films), against a bar of 15% and 90% for predicting no change", "least_change_taken_as_resolved": "57%"}, "Tauc gap": {"bar": "missed, with an error in a change of 23%, against a bar of 9% and 39% for predicting no change", "least_change_taken_as_resolved": "26%"}, "mean bond length": {"bar": "missed, with an error in a change of 2.7% among films, against a bar of 2% and 22% for predicting no change", "least_change_taken_as_resolved": "4%"}, "mean coordination number": {"bar": "missed, with an error in a change of 13% (15% among films), against a bar of 10% and 69% for predicting no change", "least_change_taken_as_resolved": "17%"}}}, "atoms_in_the_cell": {"Al": 26, "N": 14, "O": 48, "Si": 15}, "density_g_per_cm3": 2.908, "youngs_modulus_gpa": 152.514, "mean_coordination": 4.341, "mean_bond_length_angstrom": 1.78, "formation_energy_ev_per_atom": -2.627, "bulk_modulus_gpa": 111.118, "shear_modulus_gpa": 59.986, "failures": [], "structure_from_the_learned_potential": {"cubic_cell_side_angstrom": 10.632, "positions_angstrom": {"Al": [[0.421, 5.362, 3.361], [5.803, 6.342, 8.676], [9.475, 10.467, 8.336], [6.813, 5.472, 0.458], [6.39, 4.65, 3.217], [4.078, 2.967, 2.385], [3.068, 10.591, 3.762], [4.7, 2.583, 7.562], [0.376, 1.482, 3.988], [8.678, 6.929, 9.906], [7.097, 2.428, 0.902], [1.149, 8.254, 7.544], [7.831, 1.392, 3.622], [8.376, 10.054, 0.909], [10.061, 1.725, 10.378], [0.974, 5.161, 6.041], [6.402, 9.055, 7.585], [3.826, 10.218, 6.788], [4.57, 6.273, 1.638], [2.152, 7.945, 2.522], [3.423, 7.064, 6.623], [1.492, 9.413, 9.978], [8.684, 6.177, 4.446], [1.367, 3.91, 0.257], [5.675, 0.269, 1.796], [6.159, 6.75, 5.484]], "N": [[5.627, 9.381, 9.227], [1.437, 0.483, 2.998], [8.556, 7.532, 3.07], [2.386, 5.121, 9.994], [6.398, 3.166, 7.089], [6.336, 6.34, 2.147], [6.741, 9.129, 1.378], [7.086, 5.194, 4.896], [4.564, 4.546, 3.099], [5.462, 9.722, 6.167], [1.932, 4.969, 4.389], [6.815, 7.114, 10.048], [4.337, 6.384, 5.248], [1.772, 6.377, 7.213]], "O": [[8.885, 0.298, 10.032], [7.53, 0.863, 1.784], [4.447, 0.838, 8.047], [3.413, 2.002, 3.692], [3.027, 0.511, 5.528], [2.758, 8.901, 3.757], [7.234, 4.056, 1.64], [9.862, 9.703, 2.088], [2.834, 8.759, 6.943], [0.316, 9.559, 8.639], [0.347, 4.456, 1.582], [0.572, 2.847, 9.861], [5.511, 2.114, 1.816], [9.864, 1.364, 7.623], [4.479, 7.787, 0.651], [7.352, 10.545, 4.338], [6.167, 7.275, 7.234], [9.059, 2.766, 0.852], [4.628, 0.292, 0.411], [6.805, 2.385, 9.823], [9.461, 1.764, 3.503], [10.297, 5.835, 5.001], [4.936, 10.445, 3.41], [6.867, 2.781, 4.207], [1.624, 9.039, 1.166], [9.208, 7.0, 8.268], [4.287, 3.333, 9.054], [4.03, 6.498, 8.376], [3.115, 6.504, 2.583], [8.227, 9.323, 7.593], [8.793, 3.171, 5.933], [2.885, 10.148, 9.338], [4.94, 5.07, 0.326], [8.784, 3.486, 8.518], [0.361, 3.908, 7.095], [9.367, 8.105, 0.432], [3.613, 2.987, 6.282], [8.124, 7.368, 5.744], [10.454, 8.441, 6.405], [0.484, 7.157, 2.526], [3.047, 3.271, 0.896], [1.214, 2.312, 5.194], [6.182, 8.194, 4.067], [9.232, 4.899, 3.017], [1.723, 7.711, 9.335], [0.604, 0.423, 0.298], [8.76, 5.457, 0.329], [6.687, 4.872, 9.159]], "Si": [[9.756, 7.968, 2.051], [7.172, 3.403, 8.616], [4.411, 10.558, 9.504], [9.043, 7.932, 6.942], [5.848, 8.396, 0.002], [9.244, 4.32, 1.471], [2.395, 6.299, 8.832], [9.732, 2.967, 7.279], [3.49, 5.516, 4.039], [5.968, 9.788, 4.593], [6.963, 7.822, 2.608], [3.756, 4.159, 10.273], [2.807, 2.158, 5.216], [7.244, 3.583, 5.629], [0.772, 10.363, 1.734]]}}, "structure_relaxed_by_dft": {"cubic_cell_side_angstrom": 10.602, "positions_angstrom": {"Al": [[0.426, 5.322, 3.342], [5.774, 6.354, 8.673], [9.374, 10.381, 8.373], [6.807, 5.457, 0.46], [6.422, 4.597, 3.219], [4.092, 2.963, 2.384], [3.052, 0.023, 3.726], [4.656, 2.582, 7.558], [0.409, 1.618, 3.813], [8.674, 6.906, 9.883], [7.116, 2.392, 0.862], [1.125, 8.201, 7.479], [7.826, 1.371, 3.597], [8.357, 10.004, 0.947], [10.016, 1.713, 10.11], [0.992, 5.122, 6.013], [6.365, 9.044, 7.565], [3.77, 10.193, 6.781], [4.586, 6.234, 1.692], [2.164, 7.941, 2.491], [3.42, 7.04, 6.619], [1.442, 9.392, 9.901], [8.669, 6.136, 4.419], [1.385, 3.881, 0.295], [5.654, 0.272, 1.797], [6.165, 6.714, 5.494]], "N": [[5.614, 9.359, 9.22], [1.494, 0.624, 2.835], [8.562, 7.546, 3.1], [2.38, 5.132, 10.017], [6.361, 3.129, 7.062], [6.371, 6.304, 2.159], [6.719, 9.102, 1.41], [7.096, 5.141, 4.913], [4.584, 4.551, 3.088], [5.42, 9.716, 6.16], [1.943, 4.915, 4.373], [6.815, 7.106, 10.034], [4.347, 6.337, 5.267], [1.771, 6.335, 7.195]], "O": [[8.789, 0.202, 10.028], [7.509, 0.85, 1.793], [4.426, 0.845, 8.037], [3.436, 2.03, 3.72], [2.986, 0.522, 5.516], [2.683, 8.946, 3.731], [7.256, 4.013, 1.622], [9.875, 9.695, 2.095], [2.8, 8.72, 6.893], [0.281, 9.518, 8.535], [0.345, 4.384, 1.616], [0.619, 2.863, 9.824], [5.507, 2.116, 1.777], [9.784, 1.465, 8.024], [4.481, 7.747, 0.687], [7.354, 10.504, 4.348], [6.148, 7.266, 7.229], [9.038, 2.726, 0.735], [4.566, 0.254, 0.441], [6.818, 2.349, 9.747], [9.432, 1.827, 3.401], [10.268, 5.767, 4.989], [4.923, 10.426, 3.41], [6.857, 2.753, 4.183], [1.629, 9.021, 1.128], [9.187, 6.999, 8.237], [4.268, 3.338, 9.048], [4.011, 6.504, 8.378], [3.139, 6.515, 2.63], [8.193, 9.304, 7.517], [8.767, 2.992, 5.96], [2.864, 10.086, 9.259], [4.94, 5.056, 0.361], [8.715, 3.695, 8.443], [0.382, 3.874, 7.073], [9.35, 8.073, 0.456], [3.547, 3.008, 6.306], [8.074, 7.319, 5.72], [10.422, 8.362, 6.311], [0.515, 7.115, 2.512], [3.048, 3.268, 0.923], [1.169, 2.282, 5.161], [6.163, 8.166, 4.071], [9.188, 4.887, 2.99], [1.66, 7.683, 9.299], [0.57, 0.373, 0.167], [8.748, 5.425, 0.306], [6.605, 4.865, 9.148]], "Si": [[9.763, 7.953, 2.069], [7.119, 3.424, 8.574], [4.379, 10.521, 9.487], [9.012, 7.9, 6.89], [5.837, 8.377, 0.03], [9.202, 4.26, 1.445], [2.371, 6.281, 8.824], [9.696, 3.005, 7.333], [3.499, 5.487, 4.05], [5.95, 9.763, 4.595], [6.966, 7.798, 2.623], [3.752, 4.169, 10.269], [2.77, 2.171, 5.224], [7.24, 3.527, 5.624], [0.792, 10.374, 1.647]]}}, "run_times": ["melt and quench on the learned potential PET-MAD-S 1.6 (with VASP's single points, to correct its pressure), 6 runs (98 to 103 atoms): 5,021 to 9,996 s each on 4 vCPUs (AMD EPYC).", "r²SCAN+rVV10 relaxation in VASP, 6 runs (98 to 103 atoms): 183 to 346 s each on 16 vCPUs (AMD EPYC, Intel Xeon).", "r²SCAN response to a field in VASP, 4 runs (98 to 103 atoms): 416 to 897 s each on 16 vCPUs (AMD EPYC, Intel Xeon).", "r²SCAN+rVV10 force constants in VASP, 4 runs (98 to 103 atoms): 334 to 507 s each on 16 vCPUs (AMD EPYC, Intel Xeon).", "r²SCAN+rVV10 elastic constants in VASP, 6 runs (98 to 103 atoms): 583 to 1,177 s each on 16 vCPUs (AMD EPYC, Intel Xeon).", "HSE06 levels in VASP, 4 runs (98 to 103 atoms): 84 to 141 s each on 16 vCPUs (AMD EPYC, Intel Xeon).", "r²SCAN optical spectrum in VASP, 4 runs (98 to 103 atoms): 272 to 474 s each on 16 vCPUs (AMD EPYC, Intel Xeon)."]}